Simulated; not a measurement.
{"formula": "BaPdAuIn", "space_group": "R3m", "property": "relaxed structure and formation energy", "method": {"name": "r²SCAN", "program": "dft", "known_error": "On alloys and other crystals with few anions or none in our tests, it missed measured formation enthalpies by 0.05 eV per atom and volumes by 1.5% on average. Its competing phases and elements may have used any of our builds. Put on one zero, their energies agreed within 0.13 meV per atom in nine of ten, but about one magnetic run in fifty ended in another state."}, "notes": ["A learned potential took the relaxation's first steps, and DFT finished it. No distortion of lower symmetry was looked for, except any that an order of spins or orbitals brings, so the crystal may be unstable against one.", "The values with spin–orbit coupling rest on a further run, with no atom moved. All the others leave it out.", "The hull is built from a list of measured and predicted phases of these elements, in the same method. Most of those were relaxed by a learned potential and then loosely by DFT, which in a few left the potential's cell as it was.", "In our tests the cohesive energies of 22 transition metals missed by 0.4 eV per atom on average, and a compound carries its elements' errors in proportion.", "The states at the Fermi level are averaged over about 0.1 eV.", "The formation energy is relative to bcc Ba, fcc Pd (ferromagnetic in r²SCAN, unlike the real metal; the moments lower that metal by about 10 meV per Pd atom), fcc Au and tetragonal In.", "Our list of phases has no other structure of this formula, so none was compared."], "values": {"formation_energy_eV_per_atom": -0.678, "energy_above_hull_meV_per_atom": 64, "cohesive_energy_eV_per_atom": 3.67, "band_gap_eV": 0.0, "states_at_fermi_level_per_eV_per_atom": 0.47, "unenhanced_sommerfeld_coefficient_mJ_per_K2_per_mol_of_atoms": 1.11, "density_g_per_cm3": 8.57, "volume_Å3_per_atom": 26.91, "magnetic_order": "none", "formation_energy_with_spin_orbit_eV_per_atom": -0.68, "band_gap_with_spin_orbit_eV": 0.0, "states_at_fermi_level_with_spin_orbit_per_eV_per_atom": 0.47, "dimensions_of_bonding": 3, "is_polar": true, "nearest_neighbours_Å": {"Pd–In": 2.75, "Au–In": 2.82, "Ba–Pd": 3.25}, "neighbours": {"Ba": "4 Pd (1 at 3.25 and 3 at 3.58 Å), 4 Au (1 at 3.35 and 3 at 3.51 Å) and 6 In (3 at 3.78 and 3 at 4.01 Å)", "Pd": "3 In at 2.75 Å, 3 Au at 2.92 Å and 4 Ba (1 at 3.25 and 3 at 3.58 Å)", "Au": "3 In at 2.82 Å, 3 Pd at 2.92 Å and 4 Ba (1 at 3.35 and 3 at 3.51 Å)", "In": "3 Pd at 2.75 Å, 3 Au at 2.82 Å and 6 Ba (3 at 3.78 and 3 at 4.01 Å) [distorted icosahedron]"}, "lowest_mixture_of_other_formulas": [{"formula": "BaAu2", "space_group": "P6/mmm", "share_of_atoms": 0.375, "formation_energy_eV_per_atom": -0.816, "structure_is_from": "the Materials Project"}, {"formula": "BaPd3In2", "space_group": "P6mm", "share_of_atoms": 0.375, "formation_energy_eV_per_atom": -0.707, "structure_is_from": "our own calculations"}, {"formula": "BaPdIn2", "space_group": "Cmcm", "share_of_atoms": 0.25, "formation_energy_eV_per_atom": -0.685, "structure_is_from": "the Materials Project"}], "energy_above_that_mixture_meV_per_atom": 64}, "structure": {"cell": {"a": 4.726, "c": 16.697}, "sites": [["Ba", "3a", 0, 0, 0], ["Pd", "3a", 0, 0, 0.1947], ["Au", "3a", 0, 0, 0.7993], ["In", "3a", 0, 0, 0.5096]], "relaxed_in": "r²SCAN", "before_relaxation": {"source": "a calculated one from the Alexandria database", "space_group": "R3m", "cell": {"a": 4.776, "c": 16.711}, "sites": [["Ba", "3a", 0, 0, 0], ["Pd", "3a", 0, 0, 0.1964], ["Au", "3a", 0, 0, 0.7983], ["In", "3a", 0, 0, 0.5096]]}}, "notes_on_the_results": {"notes": ["No lower state came from starting with parallel spins."]}, "run_times": {"relaxation_and_ground_state": ["The learned potential PET-MAD, first guess at the structure, which DFT may not use (4 atoms): 11 s on 4 vCPUs (AMD EPYC).", "r²SCAN single point, 4 runs (4 atoms): from 7 s (108 k-points, spin-polarised) to 12 s (320 k-points, spin-polarised, light settings) on 4 vCPUs (AMD EPYC), summing to 38 s.", "r²SCAN relaxation (4 atoms, 432 k-points, 5 steps): 18 s on 4 vCPUs (AMD EPYC).", "r²SCAN relaxation (4 atoms, 1,960 k-points, 5 steps): 25 s on 16 vCPUs (AMD EPYC).", "r²SCAN single point with band energies (4 atoms, 500 k-points, bands at 196 k-points): 27 s on 4 vCPUs (AMD EPYC).", "r²SCAN single point with density of states (4 atoms, 1,600 k-points): 32 s on 4 vCPUs (AMD EPYC).", "r²SCAN+SOC single point with density of states (4 atoms, 1,600 k-points): 30 s on 16 vCPUs (AMD EPYC).", "Together these used 23 vCPU-minutes."]}}